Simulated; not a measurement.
{"formula": "In2SnO5", "space_group": "Pnma", "property": "elastic stiffness", "method": {"name": "r²SCAN, from the stresses under strains of about 1% with the atoms relaxed, at 0 K", "program": "dft", "known_error": "In our tests of r²SCAN on semiconductors and insulators without moments, the bulk modulus was typically 6% from the measured one (167 crystals), and the shear modulus 4%, mostly too high (57)."}, "notes": ["The constants are the independent ones, in Voigt's notation, with x along a and y in the plane of a and b.", "The first three moduli are a polycrystal's, as Hill's means of Reuss's and Voigt's bounds, and they give the sound speeds and the Debye temperature. The hydrostatic bulk modulus is a single crystal's, in the limit of zero pressure. The minimum conductivity is Cahill's estimate of what vibrations alone would carry in the same solid fully disordered, at high temperature, and isn't the crystal's.", "An elastically stable crystal can still have unstable vibrations.", "The values leave out spin–orbit coupling.", "The remaining notes are on the crystal's structure and ground state.", "The gap of an oxide of Zn, Cd, In or tetravalent Sn in r²SCAN is often half the real one."], "values": {"bulk_modulus_GPa": 178, "shear_modulus_GPa": 64.4, "young_modulus_GPa": 173, "poisson_ratio": 0.34, "elastically_stable": true, "elastic_constants_GPa": {"C11": 262, "C12": 163, "C13": 111, "C22": 287, "C23": 140, "C33": 245, "C44": 55.7, "C55": 53.2, "C66": 95.3}, "density_g_per_cm3": 7.07, "hydrostatic_bulk_modulus_GPa": 176, "bulk_modulus_bounds_GPa": [176, 180], "shear_modulus_bounds_GPa": [62.7, 66.2], "universal_anisotropy_index": 0.31, "bulk_over_shear_modulus": 2.76, "young_moduli_along_x_y_z_GPa": [164, 160, 171], "linear_compressibilities_along_x_y_z_per_TPa": [2.08, 1.07, 2.53], "longitudinal_sound_speed_km_per_s": 6.11, "transverse_sound_speed_km_per_s": 3.02, "mean_sound_speed_km_per_s": 3.39, "debye_temperature_K": 434, "minimum_lattice_thermal_conductivity_W_per_m_K": 1.2}, "structure": {"cell": {"a": 7.239, "b": 3.675, "c": 15.129}, "sites": [["In", "4c", 0.0914, 0.25, 0.092], ["In", "4c", 0.1479, 0.25, 0.7395], ["Sn", "4c", 0.1214, 0.25, 0.4269], ["O", "4c", 0.3033, 0.25, 0.3273], ["O", "4c", 0.3568, 0.25, 0.5078], ["O", "4c", 0.3862, 0.25, 0.1528], ["O", "4c", 0.4101, 0.25, 0.6838], ["O", "4c", 0.4263, 0.25, 0.9588]], "relaxed_in": "r²SCAN", "starting_structure": "a calculated one from the Alexandria database"}, "ground_state": {"method": "r²SCAN", "program": "dft", "energy_above_hull_meV_per_atom": 77, "magnetic_order": "none"}, "run_times": {"this_property": ["r²SCAN relaxation in a fixed cell for the elastic constants, 7 runs (32 atoms, 60 k-points): from 9 s (2 steps) to 25 s (5 steps) on 16 vCPUs (AMD EPYC), summing to 2.3 min."]}}